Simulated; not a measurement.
{"formula": "Bi2HgO4", "space_group": "C2/m", "property": "refractive index and optical absorption", "method": {"name": "r²SCAN+rVV10 by independent particles, moved to HSE06's gap, without excitons, local fields, phonons or spin–orbit coupling", "program": "dft", "known_error": "In our tests on 54 crystals with direct gaps over 1.2 eV, it missed the refractive index measured below the gap by 3% on average, while Abbe numbers were about a quarter too high, and absorption near the edge was often only half the measured."}, "notes": ["Local fields would lower the index and the absorption most for light polarised perpendicular to its layers. In our tests on four layered semiconductors, that index less the one within the layers was 0.2 to 0.6 too high, so a large birefringence may be half the real one, and a small one many times too small or of the wrong sign. If p, d or f levels of Bi and Hg form a band edge, spin–orbit coupling mixes them, which can brighten a weak or forbidden transition, though not one that parity forbids, and can shrink the spread between polarisations.", "The onsets share the error of HSE06's gap. In our tests on 56 compounds of Tl, Pb or Bi, HSE06 without spin–orbit coupling missed the measured gap by 0.5 eV on average, and was usually too wide.", "Coordinates of k are in the reciprocal axes of the conventional cell.", "The remaining notes are on the crystal's structure and ground state.", "Without spin–orbit coupling, a wide gap in r²SCAN+rVV10 of an oxide of Bi is typically within about 10% of the measured edge of absorption.", "With spin–orbit coupling a gap in r²SCAN+rVV10 is usually too narrow, so it needn't be nearer the real one than the gap without."], "caution": "Some of these results are doubtful; see the notes after them.", "values": {"refractive_index_at_long_wavelengths": 2.39, "electronic_permittivity": 5.72, "refractive_index_at_589_nm": 2.51, "refractive_index_at_589_nm_by_polarisation": {"perpendicular to the ab plane": 2.41, "along a": 2.55, "along b": 2.57}, "birefringence_at_long_wavelengths": 0.122, "birefringence_at_589_nm": 0.161, "abbe_number": 15, "onset_of_direct_absorption_at_1_per_μm_eV": 3.41, "onset_above_band_gap_eV": 0.36, "onset_of_direct_absorption_at_10_per_μm_eV": 3.66, "direct_absorption_at_589_nm_per_μm": 0, "efficiency_of_an_ideal_solar_cell_0.5_μm_thick_by_direct_absorption_percent": 1.5}, "structure": {"cell": {"a": 12.723, "b": 3.491, "c": 11.885, "beta": 119.63}, "sites": [["Bi", "4i", 0.2104, 0, 0.3553], ["Bi", "4i", 0.3458, 0, 0.1453], ["Hg", "2a", 0, 0, 0], ["Hg", "2c", 0, 0, 0.5], ["O", "4i", 0.0252, 0, 0.8443], ["O", "4i", 0.1665, 0, 0.654], ["O", "4i", 0.2979, 0, 0.9454], ["O", "4i", 0.3474, 0, 0.5593]], "relaxed_in": "r²SCAN+rVV10", "starting_structure": "a calculated one, made by putting other elements into a structure from the Materials Project or the Crystallography Open Database and relaxing it with the learned potential PET-OMat"}, "ground_state": {"method": "r²SCAN+rVV10", "program": "dft", "energy_above_hull_meV_per_atom": 12, "magnetic_order": "none"}, "notes_on_the_results": {"notes": ["Every transition is moved up by 0.70 eV, which makes the least direct gap 3.39 eV, as in HSE06. The band gap in HSE06 is 3.04 eV, and without phonons nothing is absorbed between the two.", "The transition across r²SCAN+rVV10's least direct gap, at a point near k = (0.8, 0, −0.07), is weak: its Kane energy 2|p|²/m is 0.65 eV, as a mean over polarisations. The first transition at that point whose mean Kane energy is 1 eV or more lies 1.29 eV higher.", "Some polarisation reaches 1 per μm at 3.39 eV, and at 3.64 eV all of them do, a spread of 0.25 eV. The first polarisation lies at 3° from a and the last nearly perpendicular to the ab plane, 82° apart.", "Up to 10 eV, the mean ε₂, smoothed by 0.1 eV, has peaks of 7.3 at 5.4 eV and 6.8 at 8.3 eV.", "Sunlight (AM1.5G) offers 1.6 mA/cm² above the band gap of 3.04 eV, of which a film 500 nm thick on a mirror, with no reflection at its front, absorbs 0.6 by direct transitions. With only the radiative loss of a perfect absorber with that gap, a film's efficiency would be 1.5%. With so indirect a gap a real film also absorbs with a phonon's help, as silicon does, and could be far more efficient.", "Spin–orbit coupling, which is left out, narrows the least direct gap by 0.18 eV, and may move the onsets by as much."]}, "run_times": {"this_property": ["HSE06 single point with band energies (14 atoms, 48 k-points, bands at 8 k-points): 32 s on 16 vCPUs (Intel Xeon Platinum 8488C).", "r²SCAN+rVV10 single point with independent-particle optics (14 atoms, 80 k-points, 40-point k-mesh for the optics, 122 bands, k·p interpolation between the k-points): 38 s on 4 vCPUs (AMD EPYC).", "r²SCAN+rVV10 single point with independent-particle optics (14 atoms, 80 k-points, 1 k-point for the optics, 24 empty bands): 21 s on 4 vCPUs (AMD EPYC).", "Together these used 12 vCPU-minutes."]}}